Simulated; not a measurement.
{"formula": "IrInSn2", "space_group": "Cmcm", "property": "orbital make-up of the electronic states", "method": {"name": "r²SCAN, with Löwdin's projections of the states", "program": "our DFT code", "known_error": "In our tests on 61 crystals, our DFT code and VASP agreed within 0.05 eV on a centre and 1 point on a share nine times in ten, but another choice of orbitals often changes a share by 10 to 60% of itself, and typically moves a centre by 0.1 eV, or by 0.3 for an early metal's d and 0.7 for a metal's p."}, "notes": ["Our DFT code projects the states on free atoms' orbitals, made orthogonal by Löwdin's method, and our own script averages over energy, so counts and shares are approximate.", "A shell's centre is the mean energy of the middle 80% of its filled states, over all its element's atoms, and its marks are the means around their 10% and 90% points. Its count includes its share of the bonds, so a formally empty shell has one too.", "Energies are from the Fermi level, and states are counted down to −12 eV, or −17 for In 5s, In 5p, Sn 5s and Sn 5p. A shell may have gaps between its marks, so its centre is a mean and needn't be a level. Weight in a distant band can pull a mark far out, and the centre too.", "Densities of states are of both spins, and are converged to about 5%, except beside narrow peaks and in dips. Those at the Fermi level are averaged over about 0.1 eV, so beside a steep edge they take in its tail.", "The rest of the states lies in shells that aren't named, such as most elements' outer s, or in no orbital, as between the atoms. Most metals' empty p shells aren't projected on, so their neighbours' counts and shares take in part of that weight.", "These states are calculated without spin–orbit coupling, which would split In 5p, Ir 5d and Sn 5p.", "The remaining notes are on the crystal's structure and ground state.", "r²SCAN puts grey tin, the reference for Sn, about 0.1 eV per atom too far below white tin, the metal (against the real difference in Mehl et al., arXiv:2010.07168). So a metal's formation energy can be about 0.1 eV too high for each Sn atom, as our fit to measured intermetallics also finds, with a wide scatter. That changes its energy above the hull only where elemental Sn is a competing phase."], "values": {"filled_shells": {"Ir 5d": {"electrons_per_atom": 8.1, "centre_eV": -3.33, "lower_mark_eV": -5.4, "upper_mark_eV": -1.7}, "In 5s": {"electrons_per_atom": 1.3, "centre_eV": -5.57, "lower_mark_eV": -9.2, "upper_mark_eV": -1.4}, "In 5p": {"electrons_per_atom": 1.8, "centre_eV": -4.73, "lower_mark_eV": -10.3, "upper_mark_eV": -1.3}, "Sn 5s": {"electrons_per_atom": 1.4, "centre_eV": -7.95, "lower_mark_eV": -11.1, "upper_mark_eV": -2.8}, "Sn 5p": {"electrons_per_atom": 2.5, "centre_eV": -4.37, "lower_mark_eV": -8.8, "upper_mark_eV": -1.3}}, "states_at_the_fermi_level_per_eV_per_atom": 0.3, "mean_states_per_eV_per_atom_in_ranges_from_the_fermi_level": {"−1.5 to 0 eV": 0.3, "−0.3 to 0 eV": 0.19, "0 to 0.3 eV": 0.42, "0 to 1.5 eV": 0.51}, "shares_at_the_fermi_level_percent": {"Ir 5d": 37, "Sn 5s": 24, "Sn 5p": 16, "In 5p": 11, "In 5s": 8, "the rest": 4}, "states_at_the_fermi_level_per_eV_per_atom_of_its_element": {"Ir 5d": 0.45, "In 5s": 0.1, "In 5p": 0.13, "Sn 5s": 0.14, "Sn 5p": 0.094}}, "structure": {"cell": {"a": 4.207, "b": 9.622, "c": 8.501}, "sites": [["Ir", "4c", 0, 0.2153, 0.25], ["In", "4c", 0, 0.9261, 0.25], ["Sn", "8f", 0, 0.357, 0.5496]], "relaxed_in": "r²SCAN", "starting_structure": "a calculated one from the Alexandria database"}, "ground_state": {"method": "r²SCAN", "program": "our DFT code", "energy_above_hull_meV_per_atom": 129, "magnetic_order": "none"}, "notes_on_the_results": {"notes": ["Within 1.5 eV of the Fermi level the density of states, per eV and atom and averaged over about 0.1 eV, is highest (0.62) at +0.45 eV. Within 1.5 eV of the Fermi level it is lowest (0.13) at −0.30 eV."]}, "run_times": {"this_property": ["Our DFT code, r²SCAN single point with density of states (8 atoms, 324 k-points, 2,312-point k-mesh for the density of states): 33 s on 16 vCPUs (Intel Xeon)."]}}